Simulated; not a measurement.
{"formula": "Ti2Cr", "space_group": "Cmcm", "property": "magnetic ordering temperature, exchange couplings and magnons", "method": {"name": "r²SCAN linear response, with a classical Monte Carlo", "program": "The DFT code and UppASD 6.0.2"}, "notes": ["These values belong to the calculated collinear order, which may well not be the real one, and another order would have others.", "The spins are turned slightly, with all the electrons free to relax, and the energy is mapped on E = −Σ J e·e over pairs of unit vectors, so a positive J favours parallel spins.", "The response is on a k-mesh of 448 points, with 132 empty bands and a smearing of 0.1 eV.", "The model leaves out anisotropy, which can hold a collinear order against a small gain.", "The Curie–Weiss temperature is much rougher than an ordering temperature, and can have the wrong sign where couplings compete.", "A coupling's neighbours are the number of such pairs that an atom of its first site has, on average.", "An element's sites are numbered as they come in the structure.", "The remaining notes are on the crystal's structure and ground state.", "r²SCAN puts the magnetic metals Cr, Fe and Co too low in energy beside many of their compounds, so one that has been made can seem unstable, most of all where that element is among its competing phases.", "r²SCAN can give a metal moments that are too large, or that the real one lacks, and can choose the wrong order.", "r²SCAN's large moments on Cr made several metals' volumes over 5% too large in our tests."], "caution": "Some of these results are doubtful; see the notes after them.", "structure": {"cell": {"a": 3.19, "b": 13.687, "c": 4.512}, "sites": [["Ti", "4c", 0, 0.086, 0.25], ["Ti", "4c", 0, 0.7509, 0.25], ["Cr", "4c", 0, 0.4206, 0.25]], "relaxed_in": "r²SCAN", "starting_structure": "a calculated one from the Open Quantum Materials Database"}, "values": {"neel_temperature_K": null, "mean_field_temperature_K": null, "curie_weiss_temperature_K": -1690, "model_keeps_the_order": false, "magnon_bandwidth_meV": null, "mean_spins_with_what_they_induce_μB": {"Cr": 2.59}, "chief_couplings": [{"pair": "Cr–Cr", "distance_Å": 3.13, "neighbours": 2, "spins": "opposed", "J_meV": -78.9}, {"pair": "Cr–Cr", "distance_Å": 3.19, "neighbours": 2, "spins": "opposed", "J_meV": -175.0}, {"pair": "Cr–Cr", "distance_Å": 4.51, "neighbours": 2, "spins": "parallel", "J_meV": 98.4}, {"pair": "Cr–Cr", "distance_Å": 5.42, "neighbours": 2, "spins": "opposed", "J_meV": 80.0}, {"pair": "Cr–Cr", "distance_Å": 5.42, "neighbours": 2, "spins": "parallel", "J_meV": -71.7}, {"pair": "Cr–Cr", "distance_Å": 5.53, "neighbours": 4, "spins": "opposed", "J_meV": -60.6}, {"pair": "Cr–Cr", "distance_Å": 7.06, "neighbours": 2, "spins": "parallel", "J_meV": -86.8}, {"pair": "Cr–Cr", "distance_Å": 7.06, "neighbours": 2, "spins": "opposed", "J_meV": 41.7}]}, "ground_state": {"method": "r²SCAN", "program": "dft", "energy_above_hull_meV_per_atom": 78, "magnetic_order": "antiferromagnetic"}, "notes_on_the_results": {"notes": ["With all its spins parallel, the crystal lies 50 meV per spin above this order in r²SCAN, which is far less than in the model. So its spins don't follow the model, and none of these values can be relied on.", "In this calculation it is a metal. The moment on Ti2 (0.81 μB) counts as induced, and not as a spin.", "All of one atom's couplings add up to: Cr +472 meV. In such a sum each counts as positive where it favours this order. The model fades them out between 7 and 14 Å, and each sum is of the faded ones, though the chief couplings are given whole. Pairs that the crystal's symmetry relates have different couplings in this order, which no Heisenberg model on a rigid lattice would give. One cause may be that the order strains the cell, so that the pairs' lengths differ from those listed by up to 0.05 Å. The couplings are therefore averaged, and then add up to: Cr +1660 meV. In the model, parallel spins lie 1050 meV per spin above this order, with the structure held.", "This order isn't quite stable in the model, but cooling it in UppASD finds nothing that is lower by a thousandth of its energy. That is for the averaged couplings. With those that were calculated, a small turn lowers this order's energy markedly, so a canted state or another order may lie lower.", "In a classical Monte Carlo (UppASD) it orders at 5170 K, against 6400 K in mean field. In two directions or three the order has next to no stiffness against a slow twist, since its couplings are weak there, or cancel. The Monte Carlo's figure then rests on what little holds the order together, and on the shape of the sample that was simulated, so it isn't given as a value. Whether and where the real crystal orders would also depend on quantum fluctuations and on the anisotropy, which is left out.", "Magnons, by UppASD's linear spin-wave theory without anisotropy: their band is 1430 meV wide, and long waves travel at 710 km/s in the fastest direction. The long waves' speed in the slowest direction couldn't be settled. But the long waves depend too much on distant couplings for that to be given as a value. The higher magnons would be broadened by the electrons' spin flips.", "Since the couplings that were calculated leave this order far from stable, neither its ordering temperatures nor its magnons count as values.", "The remaining notes are on the crystal's structure and ground state.", "In its magnetic order, a distortion strains the crystal by up to 0.5% and shifts atoms by up to 0.04 Å, which is averaged out in the structure that is given."]}, "run_times": {"this_property": ["r²SCAN single point (12 atoms, 80 k-points, spin-polarised, light settings): 18 s on 4 vCPUs (Intel Xeon).", "r²SCAN single point with exchange couplings (12 atoms, 448 k-points, spin-polarised): 1.7 h on 16 vCPUs (Intel Xeon).", "UppASD, classical Heisenberg Monte Carlo temperature scan with the model's ground state and spin waves (4 spins and 484 couplings per cell, supercells of some thousands of spins): 29 s on 16 vCPUs (Intel Xeon).", "Together these used 27 vCPU-hours."]}}